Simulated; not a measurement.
{"formula": "CrSeCl", "space_group": "P3m1", "property": "magnetic ground state among collinear orders", "method": {"name": "r²SCAN+rVV10", "program": "dft", "known_error": "On insulators without a U in our tests, it told rightly whether a magnet has a net moment or is an antiferromagnet in 124 of 135, missed measured ordered moments by 0.4 μB on average, and gave an order to 9 of 22 that really have none. Its competing phases and elements may have used any of our builds. Put on one zero, their energies agreed within 0.13 meV per atom in nine of ten, but about one magnetic run in fifty ended in another state."}, "notes": ["The moments are spins alone, and a site's is that within a sphere whose radius is about 0.4 of its atom's shortest bond.", "Without a U, the gap in r²SCAN+rVV10 of a compound with moments on an open d shell can be several times too narrow."], "caution": "Some of these results are doubtful; see the notes after them.", "values": {"magnetic_order": "ferromagnetic", "kind_of_order_is_decided_in_this_method": true, "net_moment_μB_per_formula_unit": 3.0, "magnetisation_T": 0.54, "site_moments_μB": {"Cr": 2.93, "Se": -0.18}, "list_of_orders": [{"order": "parallel spins", "energy_meV_per_magnetic_atom": 0}, {"order": "spins opposed in none of the Cr–Cr pairs at 3.52 Å, all at 5.99 Å and none at 6.10 Å", "energy_meV_per_magnetic_atom": 0.6}, {"order": "spins opposed in 1/3 of the Cr–Cr pairs at 3.52 Å, all at 5.99 Å and 2/3 at 6.10 Å", "energy_meV_per_magnetic_atom": 37}, {"order": "spins opposed in 2/3 of the Cr–Cr pairs at 3.52 Å, all at 5.99 Å and 1/3 at 6.10 Å", "energy_meV_per_magnetic_atom": 74}]}, "structure": {"cell": {"a": 3.522, "c": 5.99}, "sites": [["Cr", "1a", 0, 0, 0], ["Se", "1b", "1/3", "2/3", 0.2305], ["Cl", "1c", "2/3", "1/3", 0.7604]], "relaxed_in": "r²SCAN+rVV10", "starting_structure": "a calculated one from the Alexandria database"}, "ground_state": {"method": "r²SCAN+rVV10", "program": "dft", "energy_above_hull_meV_per_atom": 0}, "notes_on_the_results": {"notes": ["By their coarse meshes of k-points, the list's energies can be several meV off.", "This is the lowest state found from 12 collinear starts. The list's distances and energies, per Cr, are from rougher runs with fewer k-points, on the structure relaxed from parallel spins. With the two compared states relaxed and with the full k-points, the best other state lies 0.7 meV per Cr higher. The list leaves out further states, from +74 up."]}}